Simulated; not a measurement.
{"formula": "CaLaMnRuO6", "space_group": "Pc", "property": "magnetic ground state among collinear orders", "method": {"name": "r²SCAN+U (U = 1.7 eV on Mn)", "program": "dft", "known_error": "On oxides and halides with a U in our tests, it told rightly whether a magnet has a net moment or is an antiferromagnet in 158 of 184, missed measured ordered moments by 0.3 μB on average, and gave an order to 10 of 11 that really have none. Its competing phases and elements may have used any of our builds. Put on one zero, their energies agreed within 0.13 meV per atom in nine of ten, but about one magnetic run in fifty ended in another state."}, "notes": ["The moments are spins alone, and a site's is that within a sphere whose radius is about 0.4 of its atom's shortest bond. That holds only a third to three quarters of a 4d or 5d ion's spin.", "A label such as O1 counts that element's sites, in the structure's order."], "caution": "Some of these results are doubtful; see the notes after them.", "structure": {"cell": {"a": 5.502, "b": 5.668, "c": 9.562, "beta": 125}, "sites": [["Ca", "2a", 0, 0.1932, 0], ["La", "2a", 0.477, 0.2959, 0.5013], ["Mn", "2a", 0.7345, 0.2491, 0.2492], ["Ru", "2a", 0.2372, 0.2495, 0.7518], ["O", "2a", 0.0889, 0.0342, 0.299], ["O", "2a", 0.3734, 0.4626, 0.1991], ["O", "2a", 0.4757, 0.0501, 0.7056], ["O", "2a", 0.5746, 0.277, 0.9913], ["O", "2a", 0.9092, 0.2181, 0.509], ["O", "2a", 0.994, 0.4416, 0.7982]], "relaxed_in": "r²SCAN+U (U = 1.7 eV on Mn)", "starting_structure": "a calculated one from the Materials Project"}, "values": {"magnetic_order": "ferrimagnetic", "kind_of_order_is_decided_in_this_method": true, "net_moment_μB_per_formula_unit": 2.0, "magnetisation_T": 0.19, "site_moments_μB": {"Mn": 3.99, "Ru": -1.4, "O1": -0.08, "O2": -0.09, "O3": -0.09, "O4": -0.1, "O5": -0.08, "O6": -0.11}, "list_of_orders": [{"order": "the ground state's order (spins opposed in all of the Mn–Ru pairs at 3.93 Å, all at 3.96 Å, all at 3.98 Å and none of the Mn–Mn pairs at 5.70 Å)", "energy_meV_per_magnetic_atom": -138}, {"order": "spins opposed in all of the Mn–Ru pairs at 3.93 Å, 1/3 at 3.96 Å, all at 3.98 Å and all of the Mn–Mn pairs at 5.70 Å", "energy_meV_per_magnetic_atom": -112}, {"order": "spins opposed in all of the Mn–Ru pairs at 3.93 Å, all at 3.96 Å, none at 3.98 Å and all of the Mn–Mn pairs at 5.70 Å", "energy_meV_per_magnetic_atom": -107}, {"order": "parallel spins (1.7 μB on Ru)", "energy_meV_per_magnetic_atom": 0}]}, "ground_state": {"method": "r²SCAN+U", "program": "dft", "energy_above_hull_meV_per_atom": 4}, "notes_on_the_results": {"notes": ["By their coarse meshes of k-points, the list's energies can be several meV off.", "Spins are opposed in all of the Mn–Ru pairs at 3.90 Å and in all at 3.95 Å. The pairs that O bridges at over 140° are Mn–O–Ru at 3.90 Å (148°) and 3.95 Å (148 to 152°), all opposed.", "This is the lowest state found from 19 collinear starts. The list's distances and energies, per Mn or Ru atom, are from rougher runs with fewer k-points, on the structure relaxed from parallel spins. With the two compared states relaxed and with the full k-points, this state lies 150 meV per Mn or Ru atom below parallel spins. Started afresh on this state's own structure, with no atom moved, parallel spins lie 166 meV per Mn or Ru atom above it. The list leaves out further states, from −104 up. In the list, the state at 0 is a metal.", "The electrons with a U may settle in several states, and this is the lowest that a search found in this cell.", "The crystal has moments on Ru, which has no U, and in our tests on such compounds so narrow a gap in r²SCAN+U was typically a seventh of HSE06's.", "The ground state leaves out spin–orbit coupling, which is strong on Ru, and can change or remove the moments, and with them the order and any gap."]}}